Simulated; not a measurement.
{"property": "XPS core-level shifts at a defect", "host": "monoclinic ZrO₂", "formula": "ZrO2", "space_group": "P2_1/c", "defect": "vanadium (V, which isn't a vacancy) on a site of Zr", "symbol": "V_Zr(+1)", "charge": 1, "series": ["Core-level shifts of the host's atoms around a guest on a site of Zr in monoclinic ZrO₂"], "method": "Every value is calculated by DFT, and not measured, in the plane-wave PAW program VASP 6.6.1. The cell has 144 sites, on a lattice from r²SCAN in our DFT code, with one mean-value k-point, a cutoff of 410 eV and the PAW files O, V_sv and Zr_sv. The start is the lowest state of this charge in an earlier search of many sites, shapes and spins, in r²SCAN and HSE06. Its relaxation is in the meta-GGA r²SCAN, as a closed shell. That state's bonds, charges and core levels are used to choose at most three atoms, within 5.5 Å of the defect. On that structure, r²SCAN, the screened hybrid HSE06 and the GGA PBEsol give each one's binding energy as the difference of two total energies (ΔSCF), without and with a whole core hole. Its electron leaves the cell, the valence electrons relax, and the atoms and the other core electrons are held. The hole has no spin, and there is no spin–orbit coupling. Such an energy holds a constant of the PAW file, so only its shift is given, from a reference in the same supercell. Our own code aligns each cell with the perfect one by its far atoms' core levels, and takes out the potential of a charged defect's images, as Kumagai and Oba's point charges (Phys. Rev. B 89, 195205) in the crystal's calculated static permittivity. Bader charges are from critic2, with the smooth valence density summed in the whole density's basins, so they can differ from all-electron ones. The warm-ups start from neutral atoms' density, which in a charged cell draws a harmless warning from VASP's mixer (BRMIX).", "definitions": "A positive shift is to a higher binding energy. It's that between two peaks of one sample, with one Fermi level, in the limit of few defects. A defect that moves the Fermi level also moves all the peaks together, which isn't counted. A charged defect's own potential is counted, with no screening by free carriers or by a nearby defect of the other sign. The initial-state part is from the Kohn–Sham core level in the ground state, and the screening part is the rest, which is negative where the electrons screen the hole better than at the reference. The final state is the one that an SCF with a closed shell reached, and there are no satellites, widths or intensities. Few atoms lie beside a dilute defect, so a shift doesn't show that its peak could be seen. A small v is a vacancy.", "lab_check": "This method missed its lab check, whose mark was a mean miss of 25%. On 36 shifts of a host's atom with one or two known bonds changed, r²SCAN's mean miss was 0.63 eV, or 56% of the measured shifts' mean size (59% in HSE06 and 52% in PBEsol). Of the 34 that were measured at 0.3 eV or more, it gave 33 the right sign and 1 almost no shift, but it gave the smaller shift of Si–H in silicon the wrong sign. All are lines of O, C, Si, Ge or As, so no metal's line was checked, and none was measured at a lone defect in a bulk crystal. They are of the same bond at a surface, at an interface or in a film, where its strain, screening and charge differ. Our shift was too large in 13 of the 14 where our defect was charged (mostly O–H), and too small in 15 of the 22 where it was neutral. On 6 shifts between two forms of a guest, mostly in heavily doped or implanted samples, r²SCAN's mean miss was 2.55 eV (89%), with every sign right. Most of that miss is from two shifts in SiO₂ between forms of opposite charge, which it made about 2.5 times too large.", "known_error": "In our tests in r²SCAN, a cell about twice as large moved 35 shifts at 16 charged defects by a mean 0.02 eV (1.5% of their mean size) and at most 0.08, and 12 shifts at 6 neutral ones by a mean 0.04 eV (6%) and at most 0.15, at a deep defect in silicon. A cutoff of 600 eV with harder PAW files for the light elements moved 20 shifts by a mean 0.01 eV (0.7%). Like atoms' core levels in the perfect cells differ by up to 0.04 eV, and mostly by under 0.01, so a shift of under 0.1 eV means little. Searching 47 defects again, with three times the random moves, found a state that was over 0.1 eV lower at 5 of their 154 stable charges (3%), all in oxides.", "notes": ["V's own line isn't given, as this defect is the reference for V's other forms in this crystal."], "lines": [{"line": "O 1s", "atom": "O2", "which": "the O whose bonds the defect changes most, or one of several such, which is on or near a site of its own, 1.7 Å from the nearest part of the defect", "neighbours_in_r²SCAN": "1 V at 1.73 Å and 2 Zr at 2.33 to 2.34 Å", "Bader_charge_in_r²SCAN_e": -1.07, "against": "the line of O on the same kind of site in the perfect crystal", "shift_eV": {"r²SCAN": 0.96, "HSE06": 1.07, "PBEsol": 0.87}, "shift_from_the_mean_line_of_all_its_sites_eV": {"r²SCAN": 0.73, "HSE06": 0.82, "PBEsol": 0.65}, "agreement_between_methods": "The three methods agree on the sign. They span 0.20 eV, or 21% of their mean size.", "parts_in_r²SCAN_eV": {"initial_state": 1.55, "screening": -0.59}, "alignment_and_images_included_in_r²SCAN_eV": 0.09, "reference_sites_in_r²SCAN": [{"share": 0.5, "neighbours": "4 Zr at 2.15 to 2.27 Å", "Bader_charge_e": -1.36, "shift_from_the_mean_eV": 0.22}, {"is_this_atom's": true, "share": 0.5, "neighbours": "3 Zr at 2.05 to 2.16 Å", "Bader_charge_e": -1.3, "shift_from_the_mean_eV": -0.22}]}, {"line": "Zr 3d", "atom": "Zr18", "which": "of the Zr at and around the defect, the one with the largest initial-state shift, which is on or near a site of its own, 3.9 Å from the nearest part of the defect", "neighbours_in_r²SCAN": "7 O at 2.04 to 2.34 Å", "Bader_charge_in_r²SCAN_e": 2.66, "against": "the line of Zr in the perfect crystal", "shift_eV": {"r²SCAN": 0.39, "HSE06": 0.42, "PBEsol": 0.37}, "agreement_between_methods": "The three methods agree on the sign. They span 0.05 eV, or 13% of their mean size.", "parts_in_r²SCAN_eV": {"initial_state": 0.41, "screening": -0.02}, "alignment_and_images_included_in_r²SCAN_eV": 0.08, "reference_sites_in_r²SCAN": [{"neighbours": "7 O at 2.05 to 2.27 Å", "Bader_charge_e": 2.66}]}, {"line": "O 1s", "atom": "O8", "which": "of the O at and around the defect, the one with the largest negative initial-state shift, which is on or near a site of its own, 2.8 Å from the nearest part of the defect", "neighbours_in_r²SCAN": "3 Zr at 2.06 to 2.14 Å", "Bader_charge_in_r²SCAN_e": -1.3, "against": "the line of O on the same kind of site in the perfect crystal", "shift_eV": {"r²SCAN": -0.41, "HSE06": -0.43, "PBEsol": -0.39}, "shift_from_the_mean_line_of_all_its_sites_eV": {"r²SCAN": -0.19, "HSE06": -0.18, "PBEsol": -0.17}, "agreement_between_methods": "The three methods agree on the sign. They span 0.04 eV, or 10% of their mean size.", "parts_in_r²SCAN_eV": {"initial_state": -0.38, "screening": -0.03}, "alignment_and_images_included_in_r²SCAN_eV": 0.08, "reference_sites_in_r²SCAN": [{"is_this_atom's": true, "share": 0.5, "neighbours": "4 Zr at 2.15 to 2.27 Å", "Bader_charge_e": -1.36, "shift_from_the_mean_eV": 0.22}, {"share": 0.5, "neighbours": "3 Zr at 2.05 to 2.16 Å", "Bader_charge_e": -1.3, "shift_from_the_mean_eV": -0.22}]}], "structure_in_r²SCAN": {"shape": "One V lies on a 7-fold site of Zr, with 6 O at 1.73 to 2.34 Å.", "largest_force_eV_per_Å": 0.04, "triplet_above_the_closed_shell_at_this_structure_and_k_point_eV": 2.33, "nearest_and_most_shifted_atoms": {"columns": "atom, x, y and z (Å from the defect's middle), Bader charge (e), and initial-state shift (eV; O 1s and Zr 3d) from its own site in the perfect crystal, or for one of the defect's own atoms from its reference", "rows": ["V1 0.000 0.000 0.000 +2.31 –", "O2 -0.858 -1.296 0.770 -1.07 +1.55", "O3 -1.393 1.077 -0.228 -1.10 +1.20", "O4 0.791 1.137 1.284 -1.21 +0.64", "O5 -0.561 -0.610 -1.771 -1.20 +0.63", "O6 1.582 -1.031 -0.742 -1.28 +0.31", "O7 1.268 1.568 -1.181 -1.31 -0.03", "O8 1.454 -1.293 1.963 -1.30 -0.38", "Zr9 -2.323 0.427 -2.156 +2.66 +0.20", "Zr10 0.598 -2.187 -2.493 +2.67 +0.22", "Zr11 2.377 2.534 0.472 +2.67 +0.15", "Zr12 2.822 0.429 -2.104 +2.66 +0.07", "Zr13 2.384 -2.604 0.558 +2.67 +0.06", "Zr14 -0.192 -2.209 2.806 +2.65 +0.08", "O15 -1.119 1.915 -2.850 -1.29 +0.12", "O16 -1.962 1.880 2.388 -1.29 +0.20", "Zr17 -2.758 2.620 0.550 +2.67 +0.37", "Zr18 -2.758 -2.642 0.508 +2.66 +0.41", "O19 -3.797 1.542 -1.093 -1.35 +0.34"]}, "primitive_cell_Å": ["5.1534 0.0000 -0.0098", "0.0000 5.2249 0.0000", "-0.8617 0.0000 5.2606"], "supercell_matrix": [[-1, -2, -1], [1, -2, 1], [-2, 1, 1]], "nearest_image_Å": 12.5}, "run_times": ["r²SCAN relaxation in VASP, with core levels and a triplet's single point (144 atoms): 1,465 s on 16 vCPUs (AMD EPYC).", "r²SCAN relaxation of the perfect cell in VASP, with core levels and Bader charges (144 atoms): 405 s on 16 vCPUs (AMD EPYC).", "r²SCAN single point in VASP, and its Bader charges in critic2, 2 runs (144 atoms): 312 to 432 s each on 16 vCPUs (AMD EPYC).", "r²SCAN single points without a core hole and with each, in VASP, from a semilocal warm-up, 3 runs (144 atoms): 577 to 1,456 s each on 16 vCPUs (AMD EPYC).", "HSE06 single point without a core hole, in VASP, from a semilocal warm-up, 2 runs (144 atoms): 889 to 1,351 s each on 16 vCPUs (AMD EPYC).", "HSE06 single point with a core hole, in VASP, from a semilocal warm-up, 6 runs (144 atoms): 1,145 to 1,538 s each on 16 vCPUs (AMD EPYC).", "PBEsol single points without a core hole and with each, in VASP, from a semilocal warm-up, 3 runs (144 atoms): 239 to 523 s each on 16 vCPUs (AMD EPYC).", "PBEsol single point without a core hole, in VASP, from a semilocal warm-up (144 atoms): 140 s on 16 vCPUs (AMD EPYC)."]}